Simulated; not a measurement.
{"formula": "MgCo2B6", "space_group": "Immm", "property": "electric field gradients and quadrupole couplings", "method": {"name": "r²SCAN", "program": "dft", "known_error": "In our tests on 74 crystals, 83 quadrupole couplings of various elements lay typically 10% from the measured ones, and within 25% four times in five, though small ones can be far off."}, "notes": ["The gradients are for atoms at rest. Vzz is the tensor's principal value of largest size. A coupling is the size of eQVzz/h, for the isotope's tabulated quadrupole moment Q (Stone, IAEA, INDC(NDS)-0833, 2021). A site's number counts its element's sites in the structure's order.", "The remaining notes are on the crystal's structure and ground state.", "r²SCAN puts the magnetic metals Cr, Fe and Co too low in energy beside many of their compounds, so one that has been made can seem unstable, most of all where that element is among its competing phases."], "caution": "Some of these results are doubtful; see the notes after them.", "structure": {"cell": {"a": 3.02, "b": 5.914, "c": 8.396}, "sites": [["Mg", "2a", 0, 0, 0], ["Co", "4j", 0.5, 0, 0.347], ["B", "4h", 0, 0.1538, 0.5], ["B", "8l", 0, 0.2427, 0.3074]], "relaxed_in": "r²SCAN", "starting_structure": "a calculated one from the Alexandria database"}, "values": {"sites": {"Mg": {"Vzz_1e21_V_per_m2": 1.35, "asymmetry": 0.44, "isotope": "25Mg", "quadrupole_coupling_size_MHz": 6.51, "highest_NQR_line_MHz": 1.89}, "Co": {"Vzz_1e21_V_per_m2": 2.64, "asymmetry": 0.94, "isotope": "59Co", "quadrupole_coupling_size_MHz": 26.8, "highest_NQR_line_MHz": 5.19}, "B1": {"Vzz_1e21_V_per_m2": 1.02, "asymmetry": 0.33, "Vzz_axis": "along a", "isotope": "11B", "quadrupole_coupling_size_MHz": 1.01, "highest_NQR_line_MHz": 0.512}, "B2": {"Vzz_1e21_V_per_m2": 1.35, "asymmetry": 0.59, "Vzz_axis": "at 75° to its shortest bond (to B)", "isotope": "11B", "quadrupole_coupling_size_MHz": 1.33, "highest_NQR_line_MHz": 0.7}}}, "ground_state": {"method": "r²SCAN", "program": "dft", "energy_above_hull_meV_per_atom": 71, "magnetic_order": "none"}, "notes_on_the_results": {"notes": ["By Löwdin's projections, B1's p orbital along the axis of Vzz holds 0.89 electrons, and the two across it 0.96 each on average; B2's p orbital along the axis of Vzz holds 0.83 electrons, and the two across it 0.92 each on average. These counts move charge from anions to cations, so they compare only between sites with like neighbours, and to about 0.03 electron. In our tests an imbalance of under 0.2 electron followed the gradient poorly.", "At Mg and Co, a coarser mesh of k-points may change the gradient by up to a quarter, or by 0.04 × 10²¹ V/m² where it is small.", "Where the asymmetry is near 1, Vzz's sign and axis say little."]}, "run_times": {"this_property": ["r²SCAN single point with electric field gradients, 2 runs (9 atoms): 10 s (5,400 k-points) and 11 s (3,072 k-points) on 16 vCPUs (AMD EPYC).", "r²SCAN single point (9 atoms, 1,152 k-points): 16 s on 4 vCPUs (AMD EPYC).", "Together these used 6.7 vCPU-minutes."]}}